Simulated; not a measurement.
{"formula": "CaTaAsO6", "space_group": "P-31c", "property": "Bader charges", "method": {"name": "r²SCAN, with Bader's analysis of the density", "program": "our DFT code", "known_error": "In our tests on over 100 crystals, our DFT code's and VASP's mean charges of an element differed by 0.01 e in the median, and by about 0.3 e at most, in perchlorates, where our DFT code's match a calculation with all the electrons."}, "notes": ["A Bader charge is not an oxidation state: in a salt it's usually smaller, and in an alloy it also counts how the atoms share the space.", "Our own script averages the atoms' charges, and gives any maximum of the density on a bond between two like atoms of a non-metal or metalloid to those atoms.", "The values leave out spin–orbit coupling.", "The remaining notes are on the crystal's structure and ground state.", "In a wide-gap oxide of Ti, V, Nb, Ta, Mo or W, the gap in r²SCAN is typically 0 to 15% below the measured edge of absorption, by our tests."], "values": {"mean_charges_e": {"Ca": 1.68, "Ta": 3.02, "As": 2.89, "O": -1.26}, "mean_basin_volumes_Å3": {"Ca": 12.4, "Ta": 9.1, "As": 5.8, "O": 14.1}}, "structure": {"cell": {"a": 5.094, "c": 9.964}, "sites": [["Ca", "2b", 0, 0, 0], ["Ta", "2c", "1/3", "2/3", 0.25], ["As", "2d", "2/3", "1/3", 0.25], ["O", "12i", 0.0217, 0.3859, 0.6452]], "relaxed_in": "r²SCAN", "starting_structure": "a calculated one from the Alexandria database"}, "ground_state": {"method": "r²SCAN", "program": "our DFT code", "energy_above_hull_meV_per_atom": 76, "magnetic_order": "none"}, "run_times": {"this_property": ["Our DFT code, r²SCAN single point with Bader charges (18 atoms, 256 k-points): 23 s on 4 vCPUs (AMD EPYC)."]}}